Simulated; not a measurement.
{"formula": "TiTaNi", "space_group": "Fddd", "property": "orbital make-up of the electronic states", "method": {"name": "r²SCAN, with Löwdin's projections of the states", "program": "our DFT code", "known_error": "In our tests on 61 crystals, our DFT code and VASP agreed within 0.05 eV on a centre and 1 point on a share nine times in ten, but another choice of orbitals often changes a share by 10 to 60% of itself, and typically moves a centre by 0.1 eV, or by 0.3 for an early metal's d and 0.7 for a metal's p."}, "notes": ["Our DFT code projects the states on free atoms' orbitals, made orthogonal by Löwdin's method, and our own script averages over energy, so counts and shares are approximate.", "A shell's centre is the mean energy of the middle 80% of its filled states, over all its element's atoms, and its marks are the means around their 10% and 90% points. Its count includes its share of the bonds, so a formally empty shell has one too.", "Energies are from the Fermi level, and states are counted down to −12 eV, or −17 for Ti 3d and Ta 5d. A shell may have gaps between its marks, so its centre is a mean and needn't be a level. Weight in a distant band can pull a mark far out, and the centre too.", "Densities of states are of both spins, and are converged to about 5%, except beside narrow peaks and in dips. Those at the Fermi level are averaged over about 0.1 eV, so beside a steep edge they take in its tail.", "The rest of the states lies in shells that aren't named, such as most elements' outer s, or in no orbital, as between the atoms. Most metals' empty p shells aren't projected on, so their neighbours' counts and shares take in part of that weight.", "These states are calculated without spin–orbit coupling, which would split Ta 5d."], "caution": "The crystal's structure or ground state is in some doubt; see the notes after the results.", "structure": {"origin_choice": 2, "cell": {"a": 4.819, "b": 8.399, "c": 17.859}, "sites": [["Ti", "16g", 0.125, 0.125, 0.0473], ["Ta", "16f", 0.125, 0.4548, 0.125], ["Ni", "16g", 0.125, 0.125, 0.5006]], "relaxed_in": "r²SCAN", "starting_structure": "a calculated one from the Alexandria database"}, "values": {"filled_shells": {"Ti 3d": {"electrons_per_atom": 2.9, "centre_eV": -1.67, "lower_mark_eV": -4.0, "upper_mark_eV": -0.3}, "Ta 5d": {"electrons_per_atom": 4.2, "centre_eV": -2.1, "lower_mark_eV": -4.2, "upper_mark_eV": -0.5}, "Ni 3d": {"electrons_per_atom": 8.7, "centre_eV": -2.76, "lower_mark_eV": -4.0, "upper_mark_eV": -1.4}}, "states_at_the_fermi_level_per_eV_per_atom": 0.91, "mean_states_per_eV_per_atom_in_ranges_from_the_fermi_level": {"−1.5 to 0 eV": 1.09, "−0.3 to 0 eV": 0.88, "0 to 0.3 eV": 1.05, "0 to 1.5 eV": 0.99}, "shares_at_the_fermi_level_percent": {"Ti 3d": 42, "Ta 5d": 32, "Ni 3d": 12, "the rest": 14}, "states_at_the_fermi_level_per_eV_per_atom_of_its_element": {"Ti 3d": 1.15, "Ta 5d": 0.87, "Ni 3d": 0.33}}, "ground_state": {"method": "r²SCAN", "program": "our DFT code", "energy_above_hull_meV_per_atom": 16, "magnetic_order": "ferromagnetic", "kind_of_order_is_decided_in_this_method": false}, "notes_on_the_results": {"notes": ["Within 1.5 eV of the Fermi level the density of states, per eV and atom and averaged over about 0.1 eV, is highest (1.25) at −0.95 eV. Within 1.5 eV of the Fermi level it is lowest (0.70) at +1.45 eV.", "The remaining notes are on the crystal's structure and ground state.", "Another structure of this formula, one from Alexandria in space group Fmmm, lies 9 meV per atom below the crystal.", "The magnetic order is undecided, since the lowest states are too close to rank with confidence. DFT often gives a metal weak moments that the real one lacks, so this one's may not be real."]}, "run_times": {"this_property": ["Our DFT code, r²SCAN single point with density of states (12 atoms, 9×9×9 k-mesh, 16×16×16 k-mesh for the density of states, spin-polarised): 3.1 min on 16 vCPUs (Intel Xeon)."]}}